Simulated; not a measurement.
{"formula": "SnSiSe3", "space_group": "P2_1/c", "property": "orbital make-up of the electronic states", "method": {"name": "r²SCAN+rVV10, with Löwdin's projections of the states", "program": "our DFT code", "known_error": "In our tests on 61 crystals, our DFT code and VASP agreed within 0.05 eV on a centre and 1 point on a share nine times in ten, but another choice of orbitals often changes a share by 10 to 60% of itself, and typically moves a centre by 0.1 eV, or by 0.3 for an early metal's d and 0.7 for a metal's p."}, "notes": ["Our DFT code projects the states on free atoms' orbitals, made orthogonal by Löwdin's method, and our own script averages over energy, so counts and shares are approximate.", "A shell's centre is the mean energy of the middle 80% of its filled states, over all its element's atoms, and its marks are the means around their 10% and 90% points. Its count includes its share of the bonds, so a formally empty shell has one too.", "Energies are from the valence-band top, and states are counted down to −17 eV. A shell may have gaps between its marks, so its centre is a mean and needn't be a level. Weight in a distant band can pull a mark far out, and the centre too.", "The shares of the highest filled and the lowest empty state are means over any states that are degenerate with them. Those within 0.3 eV can differ, since a flatter band nearby can outweigh that state.", "The rest of the states lies in shells that aren't named, such as most elements' outer s, or in no orbital, as between the atoms.", "These states are calculated without spin–orbit coupling, which would split Se 4p and Sn 5p.", "The remaining notes are on the crystal's structure and ground state.", "The gap in r²SCAN+rVV10 is typically 20 to 30% too narrow, by our tests."], "structure": {"cell": {"a": 7.502, "b": 10.893, "c": 7.007, "beta": 105.83}, "sites": [["Sn", "4e", 0.1307, 0.0617, 0.2821], ["Si", "4e", 0.3125, 0.7151, 0.4887], ["Se", "4e", 0.0481, 0.6756, 0.9072], ["Se", "4e", 0.23, 0.5156, 0.4224], ["Se", "4e", 0.5102, 0.7237, 0.8065]], "relaxed_in": "r²SCAN+rVV10", "starting_structure": "a calculated one from the Alexandria database"}, "values": {"filled_shells": {"Sn 5s": {"electrons_per_atom": 1.9, "centre_eV": -5.36, "lower_mark_eV": -8.2, "upper_mark_eV": -0.6}, "Sn 5p": {"electrons_per_atom": 1.7, "centre_eV": null, "lower_mark_eV": null, "upper_mark_eV": -0.9}, "Si 3p": {"electrons_per_atom": 2.3, "centre_eV": null, "lower_mark_eV": null, "upper_mark_eV": -2.7}, "Se 4p": {"electrons_per_atom": 4.5, "centre_eV": -2.71, "lower_mark_eV": -6.2, "upper_mark_eV": -0.8}}, "shares_within_0.3_eV_of_the_valence_band_top_percent": {"Se 4p": 69, "Sn 5s": 18, "Sn 5p": 9, "Si 3p": 1, "the rest": 3}, "shares_within_0.3_eV_of_the_conduction_band_bottom_percent": {"Sn 5p": 46, "Se 4p": 23, "Si 3p": 7, "the rest": 23}, "shares_of_the_highest_filled_state_percent": {"Se 4p": 67, "Sn 5s": 19, "Sn 5p": 11, "the rest": 3}, "shares_of_the_lowest_empty_state_percent": {"Sn 5p": 50, "Se 4p": 20, "Si 3p": 7, "the rest": 23}}, "ground_state": {"method": "r²SCAN+rVV10", "program": "our DFT code", "energy_above_hull_meV_per_atom": 10, "magnetic_order": "none"}, "notes_on_the_results": {"notes": ["Part of Sn 5p lies far down, among the s bands, which pull its lower mark down to −11.3 eV, and can pull its centre too, which comes out at −3.34 eV, so neither is given as a value.", "Part of Si 3p lies far down, among the s bands, which pull its lower mark down to −13.3 eV, and can pull its centre too, which comes out at −6.23 eV, so neither is given as a value."]}, "run_times": {"this_property": ["Our DFT code, r²SCAN+rVV10 single point with density of states (20 atoms, 48 k-points, 360-point k-mesh for the density of states): 46 s on 16 vCPUs (AMD EPYC)."]}}